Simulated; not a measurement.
{"formula": "GaSe", "space_group": "P6_3mc", "property": "point defect", "of": {"defect": "Sb on Se's site", "site": ["Se", "2b", "1/3", "2/3", 0.6116]}, "method": {"name": "r²SCAN+rVV10 supercell at one k-point, searched from several starting structures in PBEsol, corrected for its size, and set against HSE06's band edges", "program": "VASP 6.6.1, with our DFT code for the band edges and the permittivity, and pydefect 0.10.1 for the correction", "known_error": "Twenty-four acceptors' levels were 0.26 eV from measured ones on average, and mostly too deep; formation energies were 0.5 eV off for Schottky and Frenkel pairs, nearly all in halides, and a like calculation of neutral oxygen vacancies was 0.8 eV off."}, "notes": ["Only the nearest neighbours are listed, so longer bonds may be left out.", "The remaining notes are on the crystal's structure and ground state.", "The gap in r²SCAN+rVV10 is typically 20 to 30% too narrow, by our tests."], "caution": "Some of these results are doubtful; see the notes after them.", "values": {"host_band_gap_eV": 1.86, "stable_charges": [0, -1], "transition_levels": [{"charges": "0/-1", "above_valence_band_eV": 0.13, "below_conduction_band_eV": 1.73}], "formation_energy_with_fermi_level_at_valence_band_top_eV": {"0": 1.51, "-1": 1.64}, "formation_energy_with_fermi_level_in_mid_gap_eV": 0.71, "growth_for_these_energies": {"favours_the_defect": "most", "chemical_potentials_from_elements_at_0_K_eV": {"Sb": -0.41, "Se": -1.35}, "in_equilibrium_with": ["solid GaSb from the Materials Project"]}, "unpaired_electrons": {"0": 1, "-1": 0}}, "structure": {"cell": {"a": 3.755, "c": 32.175}, "sites": [["Ga", "2a", 0, 0, 0], ["Ga", "2a", 0, 0, 0.0756], ["Ga", "2b", "1/3", "2/3", 0.2496], ["Ga", "2b", "1/3", "2/3", 0.3252], ["Se", "2a", 0, 0, 0.2137], ["Se", "2a", 0, 0, 0.3612], ["Se", "2b", "1/3", "2/3", 0.464], ["Se", "2b", "1/3", "2/3", 0.6116]], "relaxed_in": "r²SCAN+rVV10", "starting_structure": "a measured one from the Crystallography Open Database"}, "ground_state": {"method": "r²SCAN+rVV10", "program": "our DFT code", "energy_above_hull_meV_per_atom": 0, "magnetic_order": "none"}, "notes_on_the_results": {"notes": ["Charges from +1 to −1 were calculated, in a supercell of 144 atoms whose images lie 11.3 Å apart. There, at one mean-value k-point, away from Γ, VASP relaxed ten defect structures with PBEsol, and then, with r²SCAN+rVV10, the best at each charge that the defect held. A relaxation stops, often at its first step in the second functional, once it is predicted to gain under 4 meV more in the first or 8 meV in the second, and that gain is counted. One that runs out of steps may have up to 50 meV left. The size correction (after Kumagai and Oba) uses a static permittivity taken as 6.0 to 10.3 by axis. In our DFT code's perturbation theory with r²SCAN a polar vibration is too near zero in frequency to fix the permittivity, and that vibration is taken as real and very soft. Of three sites it is on the one that is lowest at a charge of −1, by 0.03 and 0.04 eV in PBEsol. Its other charges were started only there, and on another site its levels may differ. Of the four sites that Se has, only three were calculated.", "Aligned by the mean electrostatic potential, HSE06's valence-band top lies 0.19 eV below r²SCAN+rVV10's, and its conduction-band bottom 0.26 eV above r²SCAN+rVV10's, whose gap is 1.42 eV with the supercell's settings. Unless it is said below, a deep level stays put while those edges move, so its depth changes by that edge's shift.", "At a charge of 0 the hole has a wide orbital made of the band's own states, so that hole's energy is counted from the valence-band top, and moves with it from r²SCAN to HSE06.", "At a charge of −1, it has 3 Ga at 2.58 Å, where Se had 3 Ga at 2.46 Å, and lies 0.3 Å off the site. At a charge of 0, with one unpaired electron, it has 3 Ga at 2.57 Å, where Se had 3 Ga at 2.46 Å, and lies 0.3 Å off the site.", "These further numbers aren't settled. A state at a charge of +1 isn't counted, since a carrier is too loosely held for this method to be trusted on its energy. If it is counted, then by r²SCAN+rVV10's own states, at +1, 0 and −1, (+1/0) lies 0.02 eV above the valence-band top. A carrier in a wide orbital is counted from its band edge there, and moves with it from r²SCAN to HSE06. The energy of so spread a hole depends on the cell. At its one k-point, the perfect crystal's highest filled level lies 0.23 eV below the valence-band top.", "With the Fermi level less than 0.22 eV below the conduction-band bottom its energy is below zero, so it would form until it had pushed the Fermi level back."]}, "run_times": {"this_property": ["Our DFT code, r²SCAN single point, 2 runs (16 atoms): 11 s (36 k-points) and 18 s (200 k-points) on 4 vCPUs (AMD EPYC).", "Our DFT code, r²SCAN single point with band energies, 2 runs (16 atoms, 36 k-points): 21 s (bands at 42 k-points) and 29 s (bands at 3 k-points) on 4 vCPUs.", "Our DFT code, HSE06 single point with band energies (16 atoms, 49 k-points, bands at 3 k-points): 3.7 min on 16 vCPUs (Intel Xeon).", "Our DFT code, r²SCAN single point with band energies (16 atoms, 64 k-points, bands at 4 k-points): 18 s on 4 vCPUs (Intel Xeon 6975P-C).", "Our DFT code, r²SCAN DFPT Γ-point phonons, permittivity and Born charges with their ground state (16 atoms, 64 k-points, 288-point k-mesh for the density and further k-points of its own for the field's response): 3.0 min on 16 vCPUs (AMD EPYC).", "pydefect, finite-size charge corrections, 10 runs: 3 to 4 s each on 4 vCPUs (AMD EPYC), summing to 37 s.", "Its runs, timed or not, include those on the perfect crystal, and any on an element, but not those behind its hull of competing phases."]}}